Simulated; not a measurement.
{"formula": "CuMnO2", "space_group": "C2/m", "property": "relaxed structure and ground state", "method": {"name": "r²SCAN+D3", "program": "dft", "in_general": "The crystal is relaxed with density functional theory in a plane-wave PAW code, using r²SCAN+D3, with spin. That is r²SCAN, a meta-GGA functional, with the D3(BJ) correction for dispersion forces. DFT starts from a learned potential's guess (PET-MAD or PET-OMat) where that lies near the starting structure, and from the starting structure too where the guess goes far. A few collinear magnetic orders are tried wherever a moment survives, and the relaxation keeps the starting symmetry unless such an order lowers it. All this is at 0 K, for perfectly ordered crystals, without zero-point energy, spin–orbit coupling or a Hubbard U. D3 adds an attraction between pairs of atoms, whose strength goes by their elements and their numbers of neighbours. It is used with Becke–Johnson damping and without its three-body term. D4 has one, but its pair terms differ too, since they depend on charges and have other fitted numbers. In the binding between layers, chains or molecules, that difference outweighed the triples in about half of 38 crystals that we compared. For some elements the pairs' strength can change abruptly with the number of neighbours, which put steps of up to 75 meV per atom in the energies of their measured crystals as we scaled the cells. Such steps turned up with Cr, Mn, Fe, Co, Ni, Ge, Mo, Tc, Ru, Pd, In, Sn, W, Re, Tl and Pb, though seldom with some of them.", "caveats": ["r²SCAN binds monovalent Cu in oxides too weakly against divalent Cu and the metal, by about 0.1 eV for each Cu atom in our test against measurement. So it makes Cu₂O unstable against CuO and Cu, though the real one is stable."]}, "notes": ["r²SCAN binds monovalent Cu in oxides too weakly against divalent Cu and the metal, by about 0.1 eV for each Cu atom in our test against measurement. So it makes Cu₂O unstable against CuO and Cu, though the real one is stable.", "The dispersion term of r²SCAN+D3 can change abruptly with an atom's number of neighbours. As we scaled measured crystals' cells, this put steps of up to 75 meV per atom in the energies of some with Mn. We didn't check this crystal or its elements' references for such a step. One could make its cell and energy wrong."], "values": {"volume_Å3_per_atom": 11.31, "density_g_per_cm3": 5.53, "formation_energy_eV_per_atom": -1.514, "band_gap_eV": 0.87, "least_direct_gap_eV": 1.08, "magnetic_order": "antiferromagnetic", "net_spin_moment_μB_per_formula_unit": 0.0, "largest_atomic_spin_moment_μB": 3.25}, "structure": {"cell": {"a": 5.546, "b": 2.863, "c": 5.864, "beta": 103.72}, "sites": [["Cu", "2a", 0, 0, 0], ["Mn", "2d", 0, 0.5, 0.5], ["O", "4i", 0.0934, 0, 0.3196]], "relaxed_in": "r²SCAN+D3", "starting_structure": "a calculated one from the Materials Project", "before_relaxation": {"space_group": "C2/m", "cell": {"a": 5.575, "b": 2.893, "c": 5.875, "beta": 103.97}, "sites": [["Cu", "2a", 0, 0, 0], ["Mn", "2d", 0, 0.5, 0.5], ["O", "4i", 0.095, 0, 0.32]]}}, "notes_on_the_results": {"notes": ["Relaxed CuMnO₂: space group C2/m, 4 atoms in the primitive cell, 11.31 Å³ per atom, 5.53 g/cm³", "Neighbours: Cu has 2 O at 1.82 Å (180° apart) and 2 Cu at 2.86 Å. Mn has 6 O (4 at 1.92 and 2 at 2.25 Å) [MnO₆ octahedron, uneven bonds, angles 84 to 96°]. O has 1 Cu at 1.82 Å and 3 Mn (2 at 1.92 and 1 at 2.25 Å). The shortest Mn–Mn distance is 2.86 Å and Cu–Mn 3.26 Å.", "Formation energy: −1.514 eV per atom, from fcc Cu (space group Fm-3m), antiferromagnetic δ-Mn (space group Im-3m, not its usual form) and O₂ molecules.", "Magnetism: antiferromagnetic, with no net moment. Spins are opposed in all of the Mn–Mn pairs at 2.86 Å and in half at 3.12 Å. The spins form alternating (110) layers, 2.5 Å apart. The moments within atomic spheres, whose radii are about 0.4 of each atom's shortest bond and so grow with it, are Mn ±3.25, O ±0.04 μB.", "This is the lowest state found from nine collinear starts. On the structure relaxed from parallel spins, rougher runs with fewer k-points give the states these energies in meV per Mn, by the share of Mn–Mn pairs that are opposed: this order (all at 2.88 Å, half at 3.13 Å, all at 5.55 Å and none at 5.86 Å), −49; all at 2.88 Å, half at 3.13 Å, all at 5.55 Å and all at 5.86 Å, −48; all at 2.88 Å, half at 3.13 Å, none at 5.55 Å and none at 5.86 Å, −46; all at 2.88 Å, half at 3.13 Å, none at 5.55 Å and all at 5.86 Å, −45; parallel, 0. With each relaxed and with the full k-points, this state lies 52 meV per Mn below parallel spins. The list leaves out further states, from −3.9 up.", "This order strains the crystal by up to 0.4%, which is averaged out in the structure above.", "Band gap (r²SCAN+D3): 0.87 eV, indirect. The least direct gap is 1.08 eV. That is in the zone of the magnetic cell, which is twice as large as the crystal's primitive cell and folds its bands."]}, "run_times": {"this_calculation": ["r²SCAN+D3 single point, 15 runs (spin-polarised): from 5 s (4 atoms, 288 k-points, light settings) to 12 s (4 atoms, 960 k-points) on 4 vCPUs (AMD EPYC), summing to 1.8 min.", "r²SCAN+D3 single point, 2 runs (spin-polarised): 6 s (16 atoms, 100 k-points, light settings) and 12 s (8 atoms, 450 k-points) on 16 vCPUs (AMD EPYC).", "r²SCAN+D3 relaxation (4 atoms, 384 k-points, spin-polarised, 7 steps): 13 s on 4 vCPUs (AMD EPYC).", "r²SCAN+D3 relaxation (8 atoms, 216 k-points, spin-polarised, 5 steps): 12 s on 16 vCPUs (Intel Xeon).", "r²SCAN+D3 single point with band energies, 3 runs (8 atoms, 450 k-points, spin-polarised): from 12 s (bands at 38 k-points) to 18 s (bands at 730 k-points) on 16 vCPUs, summing to 47 s.", "s-dftd3, D3 dispersion energies at several volumes (4 atoms): 1 s on 4 vCPUs (Intel Xeon).", "Together these used 29 vCPU-minutes."]}}